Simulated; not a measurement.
{"formula": "Ti7NbN8", "space_group": "Fm-3m", "property": "electric field gradients and quadrupole couplings", "method": {"name": "r²SCAN", "program": "dft", "known_error": "In our tests on 74 crystals, 83 quadrupole couplings of various elements lay typically 10% from the measured ones, and within 25% four times in five, though small ones can be far off."}, "notes": ["The gradients are for atoms at rest. Vzz is the tensor's principal value of largest size. A coupling is the size of eQVzz/h, for the isotope's tabulated quadrupole moment Q (Stone, IAEA, INDC(NDS)-0833, 2021). A site's number counts its element's sites in the structure's order."], "structure": {"cell": {"a": 8.515}, "sites": [["Ti", "4a", 0, 0, 0], ["Ti", "24d", 0, 0.25, 0.25], ["Nb", "4b", 0.5, 0.5, 0.5], ["N", "8c", 0.25, 0.25, 0.25], ["N", "24e", 0.2461, 0, 0]], "relaxed_in": "r²SCAN", "starting_structure": "an ordered model of a disordered alloy, made by putting other elements into a structure from the Materials Project or the Crystallography Open Database and relaxing it with the learned potential PET-OMat"}, "values": {"sites": {"Ti1": {"Vzz_1e21_V_per_m2": 0.0}, "Ti2": {"Vzz_1e21_V_per_m2": 0.45, "asymmetry": 0.4, "isotope": "49Ti", "quadrupole_coupling_size_MHz": 2.72, "highest_NQR_line_MHz": 0.573}, "Nb": {"Vzz_1e21_V_per_m2": 0.0}, "N1": {"Vzz_1e21_V_per_m2": 0.0}, "N2": {"Vzz_1e21_V_per_m2": -0.28, "asymmetry": 0.0, "Vzz_axis": "along ⟨100⟩ (along its bonds to Nb and Ti)", "isotope": "14N", "quadrupole_coupling_size_MHz": 0.14, "highest_NQR_line_MHz": 0.105}}}, "ground_state": {"method": "r²SCAN", "program": "dft", "energy_above_hull_meV_per_atom": 27, "magnetic_order": "none"}, "notes_on_the_results": {"notes": ["By Löwdin's projections, N2's p orbital along the axis of Vzz holds 1.43 electrons, and the two across it 1.43 each on average. These counts move charge from anions to cations, so they compare only between sites with like neighbours, and to about 0.03 electron. In our tests an imbalance of under 0.2 electron followed the gradient poorly.", "At Ti2, a coarser mesh of k-points may change the gradient by up to a quarter, or by 0.04 × 10²¹ V/m² where it is small."]}, "run_times": {"this_property": ["r²SCAN single point with electric field gradients, 2 runs (16 atoms): 11 s (8×8×8 k-mesh) and 16 s (11×11×11 k-mesh) on 4 vCPUs (Intel Xeon).", "r²SCAN single point (16 atoms, 11×11×11 k-mesh): 18 s on 4 vCPUs (AMD EPYC).", "Together these used 3.0 vCPU-minutes."]}}